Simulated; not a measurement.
{"formula": "Gd5Si3", "space_group": "P6_3/mcm", "property": "relaxed structure and ground state", "method": {"name": "vdW-DF-cx", "program": "VASP 6.6.1", "in_general": "The crystal is relaxed with density functional theory in VASP, a plane-wave PAW code, using vdW-DF-cx, a nonlocal van der Waals functional, with spin. DFT starts from a learned potential's guess (PET-MAD or PET-OMat) where that lies near the starting structure, and from the starting structure too where the guess goes far. A few collinear magnetic orders are tried wherever a moment survives, and the relaxation keeps the starting symmetry unless such an order lowers it. All this is at 0 K, for perfectly ordered crystals, without zero-point energy, spin–orbit coupling or a Hubbard U. VASP gives the energies, forces and stresses, and our own optimiser moves the atoms and the cell, with the stress corrected for the finite cutoff."}, "values": {"volume_Å3_per_atom": 24.68, "density_g_per_cm3": 7.32, "formation_energy_eV_per_atom": -0.706, "band_gap_eV": 0.0, "magnetic_order": "ferromagnetic", "net_spin_moment_μB_per_formula_unit": 37.1, "largest_atomic_spin_moment_μB": 7.12}, "structure": {"cell": {"a": 8.509, "c": 6.297}, "sites": [["Gd", "4d", "1/3", "2/3", 0], ["Gd", "6g", 0.2534, 0, 0.25], ["Si", "6g", 0.6102, 0, 0.25]], "relaxed_in": "vdW-DF-cx", "starting_structure": "a measured one from the Crystallography Open Database", "before_relaxation": {"space_group": "P6_3/mcm", "cell": {"a": 8.513, "c": 6.421}, "sites": [["Gd", "4d", "1/3", "2/3", 0], ["Gd", "6g", 0.2424, 0, 0.25], ["Si", "6g", 0.6044, 0, 0.25]]}}, "measured": ["Measured at an unlisted temperature: a = 8.513 Å and c = 6.421 Å (Journal of Solid State Chemistry 177, 415, 2004; COD 1533596). The relaxed volume is 2.0% smaller. In the measured cell, the relaxed fractional coordinates put every atom within 0.10 Å of its measured place."], "notes_on_the_results": {"notes": ["Relaxed Gd₅Si₃: space group P6_3/mcm, 16 atoms in the primitive cell, 24.68 Å³ per atom, 7.32 g/cm³", "Neighbours: Gd1 has 6 Si at 3.06 Å and 8 Gd (2 at 3.15 and 6 at 3.59 Å). Gd2 has 5 Si (2 at 2.92, 1 at 3.04 and 2 at 3.36 Å) and 10 Gd (4 at 3.59, 2 at 3.73 and 4 at 3.82 Å). Si has 9 Gd at 2.92 to 3.36 Å. The shortest Si–Si distance is 3.66 Å.", "Formation energy: −0.706 eV per atom, from hcp Gd (space group P6_3/mmc, antiferromagnetic in vdW-DF-cx, unlike the real metal) and Si (space group Fd-3m).", "Magnetism: ferromagnetic, with a net moment of 37.10 μB per formula unit (μ₀M = 2.190 T). The moments within atomic spheres, whose radii are about 0.4 of each atom's shortest bond and so grow with it, are Gd1 7.12, Gd2 7.10, Si −0.06 μB.", "This is the lowest state found from 11 collinear starts. On the structure relaxed from parallel spins, rougher runs with fewer k-points give the states these energies in meV per Gd, by the share of pairs that are opposed: parallel, 0; half of Gd1–Gd1 at 3.15 Å, 1/4 of Gd1–Gd2 at 3.59 Å and 2/3 of Gd2–Gd2 at 3.73 Å, +24; all of Gd1–Gd1 at 3.15 Å, half of Gd1–Gd2 at 3.59 Å and none of Gd2–Gd2 at 3.73 Å, +26. With the full k-points, the best other state lies 24 meV per Gd higher. The list leaves out further states, from +27 up.", "Band gap (vdW-DF-cx): none, so it is a metal. The density of states at the Fermi level, averaged over about 0.1 eV, is 0.74 per eV per atom. Its spin polarisation is 13%, in favour of the majority spin."]}, "run_times": {"this_calculation": ["VASP, vdW-DF-cx single point, 16 runs (spin-polarised): from 2.8 min (16 atoms, 80 k-points, light settings) to 3.1 h (32 atoms, 144 k-points) on 32 vCPUs, summing to 6.9 h.", "The learned potential PET-OMat, finite-difference Hessian to precondition DFT's relaxation, 2 runs: 8 s (16 atoms) and 18 s (32 atoms) on 4 vCPUs (AMD EPYC).", "VASP, vdW-DF-cx relaxation (16 atoms, 80 k-points, spin-polarised, 6 steps): 31 min on 32 vCPUs (AMD EPYC).", "VASP, vdW-DF-cx relaxation, unfinished (32 atoms, 24 k-points, spin-polarised): 10 h on 32 vCPUs (Intel Xeon).", "VASP, vdW-DF-cx single point with band energies (16 atoms, 288 k-points, bands at 64 k-points, spin-polarised): 16 min on 32 vCPUs (Intel Xeon).", "Together these used 565 vCPU-hours."]}}